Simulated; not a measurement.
{"title": "A matched pair for the selective deposition of HfO₂: Hf(NMe₂)₄, with aniline as the inhibitor, on O-covered Mo and on HfO₂", "precursor": "Hf(NMe₂)₄ [tetrakis(dimethylamido)hafnium]", "inhibitor": "aniline", "co-reactant": "H₂O [water]", "series": ["Selective deposition: Hf(NMe₂)₄ [tetrakis(dimethylamido)hafnium], after aniline, on two surfaces. The first is each member in turn, and the second is amorphous HfO₂ with 6.7 OH per nm²"], "method": "Plane-wave PAW DFT, on periodic slabs. Learned potentials quenched any glass and proposed the poses and paths, and r²SCAN+rVV10 refined the lowest, so it gives the structures, bond lengths and charges. The other functionals' energies are single points on those structures, with hybrids only where the slab has a gap. A lower pose or path may exist, and only a few sorts of first reaction were searched. On a layer those were up to three sorts at what is left of the surface, and one attack on the inhibitor.", "known_errors": "Such calculations failed our test of whether they predict a measured selectivity. A kinetic rule, which we fixed beforehand, turned their energies into a call of growth on one surface, on the other, or with no selectivity. It was right for 22 of 50 published cases (44%), where always saying “no selectivity” is right for 25. Of the 25 selective cases it got 6 and had 3 backwards, and it called 9 of the other 25 selective. Where all the functionals agreed it was right for 19 of 38. On 24 further cases it got 11, as does that same guess. This tests the slabs, the energies and that rule together, and says nothing of any one energy's accuracy. The simpler comparisons of rates that are given here weren't tested themselves, and neither they nor the methods' agreement should be read as a forecast of whether or where a film grows. Each surface is one small, ideal patch, which is taken to stay as it is. A rate is that of the most reactive site that was found, however scarce, so a face with few such sites can seem as reactive as one with many. Steps, grain boundaries, dirt, later reactions, the precursor's decomposition in the gas and the growth of nuclei are left out, so a ratio of first steps' rates isn't a film's selectivity. This method's transition states missed our check against measurements: r²SCAN+rVV10 put 18 of 19, mostly of small molecules on silicon and metals, lower against the gas than experiments do, and was off by 0.38 eV on average (76% of their mean size, or 3.7 decades in a rate at 250 °C), and rev-vdW-DF2 by 0.30 eV (59%). A second check judged r²SCAN+rVV10's mean errors by pass marks that we fixed beforehand. Its measurements are mostly of small molecules, and its desorptions mostly of weakly bound ones, near 200 K. The 55 free-energy barriers to desorption from metals were 22% off, mostly too high, which passes, but is no better than guessing one value for all (rev-vdW-DF2 was 30% off, mostly too low, and misses). Without Au and Ag r²SCAN+rVV10's error is 32%, which would miss. The 31 on bare oxides and graphite were 18% off, which passes (rev-vdW-DF2 was 29% off, and misses). The 20 prefactors of desorption were 1.5 decades off, mostly too high, which only just passes, but is no better than guessing one value for all. The 16 free-energy barriers to a first reaction on metals were 26% off, mostly too low, which misses (rev-vdW-DF2 was 26% off, mostly too low, and misses). The 14 free-energy barriers to a layer's decomposition on metals were 51% off, mostly too high, which misses, and is no better than guessing one value for all (rev-vdW-DF2 was 50% off, and misses). The worst was four times too high, in a perfect layer that left its fragments no free site, and 3 more layers gave no value. The 10 chances that a precursor reacts at a collision were 4.2 decades off, too high in 8, which misses, and is no better than guessing one value for all (rev-vdW-DF2 was 4.0 decades off, too high in 8, and misses). About half of those references are our estimates from the dose that saturates a face, whereas the calculation is for its best site. The 12 chances that H₂ or CH₄ reacts at a collision with a metal were 1.6 decades off, too high in 12, which passes (rev-vdW-DF2 was 1.0 decades off, too high in 10, and passes). The 43 full layers' densities were 27% off, which misses. On metals the outcome was right for 42 of 43 molecules that react on heating, and 18 of 27 that leave whole, which misses. Another 5 of its slowest cases hadn't ended. No rate was checked for a precursor of Mo, Ru or Hf, on a native oxide, or for any precursor on a layer.", "definitions": "Energies are electronic ones, in eV, with no zero-point term. A binding energy, a top and a reaction energy count from the surface and the molecule apart, and are negative where they lie lower. A reaction's top is its highest saddle, or what stands in for one, and its products may lie higher still. Its barrier is that top above the whole molecule's bound state, as it's given. No barrier was searched between that state and the gas or a path's start, so the desorption barrier is taken as the binding's size. A reaction's values are those of the site where its path was followed, and its product may lie lower at another. A table of the fastest reaction's rates takes each method's own fastest at each temperature. But on a layer each reaction's way in from the gas was followed too, and gives the top where it's the harder step. A layer's loss counts from the intact layer, with any co-reactant apart. It's that of one of the better-held molecules, so a weaker one may go sooner, and the last ones later. A method that has no value for it is given r²SCAN+rVV10's in the fates. Those and the uptakes are a freshly dosed layer's, before any co-reactant. A star marks what is bound to the surface, and ·H a molecule or ligand that has taken up a hydrogen.", "rates": {"about": "Rates are by transition-state theory, from each named method's energies on r²SCAN+rVV10's structures, with a value for each temperature. The spread is the range of the methods' logarithms. rev-vdW-DF2 and optB88-vdW are close kin, so their agreement shows little. Gases are ideal, with their translation, rigid rotation, symmetry number and spin. Calculated vibrations are r²SCAN+rVV10's harmonic ones, of the whole molecule and of the surface's light atoms that it engages. A small imaginary one counts as real, and any under 50 cm⁻¹ is raised to that. Estimated vibrations come from a rule of ours, which turns a gas's rigid motions into soft vibrations and is fitted to calculated ones, so their prefactors are only typical ones. On 919 calculated states, most of them outside that fit, it misses the free energy's thermal part by 12% on average (about 13-fold in a rate at 280 °C), and by far more with bulky ligands, so it's shifted to match a like calculated state where there is one. For a bulky precursor that is bonded or reacting on an insulator's layer, that shift instead comes from fits of ours to how tightly its structure is held, made on about 4,000 calculated states. With each face left out in turn, they miss those states' thermal part by 5% on average (about threefold in a rate at 250 °C). They're less sure in the most crowded states, and at a top that is no saddle. On a conductor's layer the same fits are used, and are less sure, since they were made on insulators. They're corrected there by half of their mean miss on the clean face, for that precursor or else for others. Every site is taken to cover 0.2 nm², to match the calculated one, to ignore its neighbours and to trap each molecule that strikes it while it's empty. Desorption follows from that by detailed balance. “At once” marks a constant over kT/h, about 10¹³ s⁻¹, where this theory fails and no spread is given. A reaction's rate is how fast an unreacted site is converted for good, if that were its only reaction. A product can fall back until its by-product leaves, or until a further step uses it up, which is assumed to take a second. Only the time that a site spends unreacted is counted, so a rate can exceed that step's. A reaction with no barrier, whose product lies below the bound molecule, is taken straight from the gas, with no wait as that molecule, so its rate is an upper limit. A layer's group that leaves as a molecule counts as lost only once it's in the gas. An H atom that splits off an arriving molecule on a metal is assumed not to return. The rate includes the wait for a molecule, so it can't exceed the collisions, and methods that all reach that limit may still differ on the barrier. Tunnelling, other conformers and a weakly bound molecule's free gliding are left out, so the spread isn't the whole error. These are single steps on an ideal face, and not rates of growth.", "celsius": [150, 250, 350], "pressures_Pa": {"precursor": 10, "inhibitor": 100, "co-reactant": 100}}, "surfaces": {"O-covered Mo": {"is": "Mo(110), with half a layer of O in threefold hollows (2×1)", "note": "The pattern of O is borrowed from W(110).", "work_function_eV": {"r²SCAN+rVV10": 5.17}}, "HfO₂": {"is": "amorphous HfO₂ with 6.7 OH per nm²", "note": "This is one patch of 1.2 nm² of one glass, whose sites differ from each other and from other patches'.", "slab's_band_edges_from_the_vacuum_eV": {"r²SCAN+rVV10": {"highest_filled": -5.69, "lowest_empty": -1.4}, "HSE06-D3(BJ)": {"highest_filled": -6.39, "lowest_empty": -1.07}}}}, "precursor_on_the_clean_surfaces": {"O-covered Mo": {"cell": "1.12 nm², 72 atoms before the gas, 3×3 k-points and 540 eV", "doubts": ["Some of these results are doubtful; see the notes after them."], "whole_molecule": {"held_by": "2 bonds between its Hf and the face's O, 2 bonds between its Hf and the face's Mo and 3 bonds between its N and the face's Mo", "shortest_distances_Å": {"its Hf to the face's O": 2.19, "its Hf to the face's Mo": 3.1, "its N to the face's Mo": 2.3}, "its_most_stretched_bond": "Hf–N, by 20%", "bader_charge_of_the_bound_molecule_e": 0.29, "binding_energy_eV": {"r²SCAN+rVV10": -3.36, "rev-vdW-DF2": -2.77, "optB88-vdW": -3.05, "spread": "0.59 eV (18%)"}, "vibrations": "calculated", "desorption": {"log10_rate_constant_per_second": {"r²SCAN+rVV10": [-14.4, -2.1], "rev-vdW-DF2": [-7.3, -1.4, 2.7], "optB88-vdW": [-10.7, -4.0, 0.4]}}}, "fastest_reaction_by_r²SCAN+rVV10_at_250_C": {"equation": "Hf(NMe₂)₄ → HfC₆H₁₈N₃* + C₂H₆N*", "doubts": ["Some of these results are doubtful; see the notes after them."], "sort": "a reaction in which its Hf–N bond parts", "bader_charge_of_the_gas's_atoms_at_its_end_e": 0.33, "reaction_energy_eV": {"r²SCAN+rVV10": -3.51, "rev-vdW-DF2": -2.93, "optB88-vdW": -3.15, "spread": "0.58 eV (17%)"}, "vibrations": "calculated", "notes_on_the_results": {"doubts": ["No barrier was found on the path to its product, so its rate is an upper limit.", "Its reaction energy is that of a lower form of the product, to which no way was calculated."]}}, "other_reactions": [{"equation": "Hf(NMe₂)₄ → C₈H₂₃HfN₄* + H*, by C–H scission, on the face's metal atoms", "doubts": ["Some of these results are doubtful; see the notes after them."], "r²SCAN+rVV10": {"reaction_energy_eV": -2.87}, "notes_on_the_results": {"doubts": ["Another proposed path, which might be lower, came to nothing in DFT.", "On its path the molecule comes near its periodic image, so the values include that contact.", "Its reaction energy is that of a lower form of the product, to which no way was calculated."]}}, {"equation": "Hf(NMe₂)₄ → C₈H₂₃HfN₄* + H*, by C–H scission, with the H going to the face's O", "doubts": ["Some of these results are doubtful; see the notes after them."], "r²SCAN+rVV10": {"reaction_energy_eV": -2.54}, "notes_on_the_results": {"doubts": ["At 250 °C its product mostly falls back.", "On its path the molecule comes near its periodic image, so the values include that contact."]}}, {"equation": "Hf(NMe₂)₄ → Hf(NMe₂)₃* + NMe₂*", "no_result": "DFT followed it, but its top, its product or its rate was unsound, so its values are left out. As calculated it wasn't clearly faster than those that are given, though it might be."}], "notes_on_the_results": {"doubts": ["The bound molecule has a bond far longer than in the gas (Hf–N, by 20%), so it's only loosely called whole."]}}, "HfO₂": {"cell": "1.19 nm², 105 atoms before the gas, 1×1 k-points and 540 eV", "doubts": ["Some of these results are doubtful; see the notes after them."], "whole_molecule": {"held_by": "1 bond between its Hf and the face's O, 1 bond between its N and the face's Hf and 1 hydrogen bond between its N and the face's H", "shortest_distances_Å": {"its Hf to the face's O": 2.13, "its N to the face's Hf": 2.33, "its N to the face's H": 1.88}, "its_most_stretched_bond": "Hf–N, by 11%", "bader_charge_of_the_bound_molecule_e": 0.07, "binding_energy_eV": {"r²SCAN+rVV10": -2.19, "rev-vdW-DF2": -1.83, "optB88-vdW": -2.14, "HSE06-D3(BJ)": -2.18, "ωB97M-V": -2.24, "spread": "0.41 eV (19%)"}, "vibrations": "calculated", "desorption": {"log10_rate_constant_per_second": {"r²SCAN+rVV10": [-2.5, 2.2, 5.5], "rev-vdW-DF2": [5.7, 8.3], "optB88-vdW": [-1.9, 2.7, 5.9], "HSE06-D3(BJ)": [-2.4, 2.3, 5.5], "ωB97M-V": [-3.2, 5.0]}}}, "fastest_reaction_by_r²SCAN+rVV10_at_250_C": {"equation": "O–H* + Hf(NMe₂)₄ → O–Hf(NMe₂)₃* + HNMe₂", "doubts": ["Some of these results are doubtful; see the notes after them."], "sort": "exchange of its NMe₂ with the face's O–H", "lengths_at_its_top_Å": {"O–H, parting": 1.1, "Hf–O, forming": 2.56}, "desorption_barrier_of_the_by_product_eV": {"r²SCAN+rVV10": 1.08, "rev-vdW-DF2": 0.94, "optB88-vdW": 1.08, "HSE06-D3(BJ)": 0.92, "ωB97M-V": 1.17, "spread": "0.25 eV (23%)"}, "vibrations": "calculated and estimated", "notes_on_the_results": {"doubts": ["Another proposed path, which might be lower, came to nothing in DFT."]}}, "other_reactions": [{"equation": "Hf(NMe₂)₄ → HfC₈H₂₄N₄(H)*, with what it took from the face in brackets", "no_result": "DFT followed it, but its top, its product or its rate was unsound, so its values are left out. As calculated it wasn't clearly faster than those that are given, though it might be."}, {"equation": "Hf(NMe₂)₄ → Hf(NMe₂)₃* + NMe₂*", "no_result": "DFT followed it, but its top, its product or its rate was unsound, so its values are left out. As calculated it wasn't clearly faster than those that are given, though it might be."}], "notes_on_the_results": {"doubts": ["The face has rearranged under the bound molecule, in that 1 of its Hf–O bonds parted. The binding includes that, and no barrier to it was searched for."]}}}, "inhibitor_on_the_clean_surfaces": {"O-covered Mo": {"cell": "1.12 nm², 72 atoms before the gas, 3×3 k-points and 540 eV", "whole_molecule": {"held_by": "1 bond between its N and the face's Mo", "shortest_distances_Å": {"its N to the face's Mo": 2.4}, "its_most_stretched_bond": "N–C, by 3%", "bader_charge_of_the_bound_molecule_e": 0.15, "binding_energy_eV": {"r²SCAN+rVV10": -1.38, "rev-vdW-DF2": -1.22, "optB88-vdW": -1.35, "spread": "0.16 eV (12%)"}, "vibrations": "calculated", "desorption": {"log10_prefactor_per_second_at_250_C": 17.9, "log10_rate_constant_per_second": {"r²SCAN+rVV10": [3.0, 5.8, 7.8], "rev-vdW-DF2": [4.9, 7.4, 9.1], "optB88-vdW": [3.3, 6.1, 8.0], "spread": [1.9, 1.6]}}}, "fastest_reaction_by_r²SCAN+rVV10_at_250_C": {"equation": "aniline → NHPh* + H*, by N–H scission, with the H going to the face's O", "doubts": ["Some of these results are doubtful; see the notes after them."], "sort": "scission of its N–H bond at the face's O", "lengths_at_its_top_Å": {"N–H, parting": 1.41, "H–O, forming": 1.11}, "bader_charge_of_the_gas's_atoms_at_its_end_e": 0.19, "reaction_energy_eV": {"r²SCAN+rVV10": -0.98, "rev-vdW-DF2": -0.76, "optB88-vdW": -0.84, "spread": "0.22 eV (22%)"}, "vibrations": "calculated and estimated", "log10_prefactor_per_second_at_250_C": 12.7, "notes_on_the_results": {"doubts": ["By r²SCAN+rVV10 at 250 °C its H could return within a second, so its rate holds only if that H is carried off.", "Its reaction energy is that of a lower form of the product, to which no way was calculated."]}}, "other_reactions": [{"equation": "aniline → NHPh* + H*, by N–H scission, on the face's metal atoms", "r²SCAN+rVV10": {"reaction_energy_eV": -1.77}}, {"equation": "aniline → C₆H₆N* + H*, by C–H scission, with the H going to the face's O", "r²SCAN+rVV10": {"reaction_energy_eV": -0.81}, "notes_on_the_results": {"doubts": ["At 250 °C its product mostly falls back."]}}, {"equation": "aniline → C₆H₆N* + H*, by C–H scission, on the face's metal atoms", "doubts": ["Some of these results are doubtful; see the notes after them."], "r²SCAN+rVV10": {"reaction_energy_eV": -1.18}, "notes_on_the_results": {"doubts": ["Its reaction energy is that of a lower form of the product, to which no way was calculated."]}}]}, "HfO₂": {"cell": "1.19 nm², 105 atoms before the gas, 1×1 k-points and 540 eV", "whole_molecule": {"held_by": "1 bond between its N and the face's Hf and 1 hydrogen bond between its H and the face's O", "shortest_distances_Å": {"its N to the face's Hf": 2.45, "its H to the face's O": 1.93}, "bader_charge_of_the_bound_molecule_e": 0.05, "binding_energy_eV": {"r²SCAN+rVV10": -1.4, "rev-vdW-DF2": -1.18, "optB88-vdW": -1.42, "HSE06-D3(BJ)": -1.54}, "vibrations": "calculated", "desorption": {"log10_prefactor_per_second_at_250_C": 18.3, "log10_rate_constant_per_second": {"r²SCAN+rVV10": [3.1, 6.0, 8.0], "rev-vdW-DF2": [5.7, 8.1, 9.7], "optB88-vdW": [2.8, 5.8, 7.8], "HSE06-D3(BJ)": [1.4, 4.7, 6.9], "ωB97M-V": [1.9, 5.1, 7.2], "spread": [3.4, 2.8]}}}, "fastest_reaction_by_r²SCAN+rVV10_at_250_C": {"equation": "OH* + aniline → NHPh* + H₂O", "sort": "condensation of its N–H with the face's O–H group", "lengths_at_its_top_Å": {"N–H, parting": 1.44, "H–O, forming": 1.11, "Hf–N, forming": 2.28}, "reaction_energy_with_the_by_product_in_the_gas_eV": {"r²SCAN+rVV10": 0.28, "rev-vdW-DF2": 0.39, "optB88-vdW": 0.29, "HSE06-D3(BJ)": 0.1, "ωB97M-V": 0.25, "spread": "0.29 eV (104%)"}, "desorption_barrier_of_the_by_product_eV": {"r²SCAN+rVV10": 0.63, "rev-vdW-DF2": 0.58, "optB88-vdW": 0.65, "HSE06-D3(BJ)": 0.58, "ωB97M-V": 0.6, "spread": "0.07 eV (11%)"}, "vibrations": "calculated", "log10_prefactor_per_second_at_250_C": 13.2}, "other_reactions": [{"equation": "aniline → aniline*, which only swaps a proton with the face", "doubts": ["Some of these results are doubtful; see the notes after them."], "r²SCAN+rVV10": {"reaction_energy_eV": -1.37}, "notes_on_the_results": {"doubts": ["At 250 °C its product mostly falls back.", "Its saddle is very loose, or another motion's.", "Bonds other than its own changed too, and the energies include that.", "Its product is the whole molecule again, so its energy is no scission's, and its rate is only that of the swap."]}}]}}, "inhibitor_layers": {"O-covered Mo": {"form": "a layer of C₆H₆N from aniline, held by N–Mo bonds (aniline → C₆H₆N* + ½ H₂)", "molecules_in_the_cell": 7, "molecules_per_nm2": 3.9, "height_Å": 5.0, "bonds_to_the_face": {"N–Mo": {"for_each_molecule": 2.0, "mean_Å": 2.18}}, "share_of_the_face_hidden_from_above": 0.95, "widest_opening_from_above_Å": 1.2, "widest_opening_with_one_missing_Å": 2.1, "energy_of_adding_the_first_eV": {"r²SCAN+rVV10": -1.37, "rev-vdW-DF2": -1.2, "optB88-vdW": -1.28, "spread": "0.17 eV (12%)"}}, "HfO₂": {"form": "a layer of C₆H₆N from aniline, held by N–Hf bonds, in place of some of the face's OH (aniline + OH* → C₆H₆N* + H₂O)", "molecules_in_the_cell": 5, "molecules_per_nm2": 4.2, "height_Å": 4.2, "bonds_to_the_face": {"N–Hf": {"for_each_molecule": 1.6, "mean_Å": 2.26}}, "share_of_the_face_hidden_from_above": 0.95, "widest_opening_from_above_Å": 1.2, "widest_opening_with_one_missing_Å": 2.3, "face's_protons_left_in_the_cell": {"O–H": 3}, "energy_of_adding_the_first_eV": {"r²SCAN+rVV10": 0.23, "rev-vdW-DF2": 0.34, "optB88-vdW": 0.24, "HSE06-D3(BJ)": 0.04, "ωB97M-V": 0.19, "spread": "0.30 eV (130%)"}, "loss_by_heat": {"equation": "C₆H₆N* + H* → aniline", "doubts": ["Some of these results are doubtful; see the notes after them."], "reaction_energy_with_the_by_product_in_the_gas_eV": {"r²SCAN+rVV10": 1.11, "rev-vdW-DF2": 0.84, "optB88-vdW": 1.06, "HSE06-D3(BJ)": 1.26, "ωB97M-V": 1.13, "spread": "0.42 eV (38%)"}, "vibrations": "calculated and estimated", "log10_rate_per_molecule_per_second": {"r²SCAN+rVV10": [4.8, 6.9], "rev-vdW-DF2": [6.7, 8.0], "optB88-vdW": [0.9, 4.2, 6.4], "HSE06-D3(BJ)": [0.2, 3.6, 5.9], "ωB97M-V": [0.3, 3.7, 6.0]}, "notes_on_the_results": {"doubts": ["A stretch of its way has no located saddle, and a higher one may lie there.", "Its top has no imaginary vibration among the atoms that were moved, so it's very flat, or needs more of the face to move.", "The layer is crowded, in that its weakest molecule gains 0.5 eV less than a lone one in r²SCAN+rVV10. Any one molecule's loss can relieve that, so a fast loss may only thin the layer."]}}, "loss_by_H₂O": {"equation": "C₆H₆N* + H₂O → aniline + OH*", "doubts": ["Some of these results are doubtful; see the notes after them."], "reaction_energy_with_the_by_product_in_the_gas_eV": {"r²SCAN+rVV10": -0.2, "rev-vdW-DF2": -0.23, "optB88-vdW": -0.03, "HSE06-D3(BJ)": 0.04, "ωB97M-V": -0.04, "spread": "0.27 eV (135%)"}, "vibrations": "calculated", "log10_rate_per_molecule_per_second": {"r²SCAN+rVV10": [4.2, 4.4, 4.0], "rev-vdW-DF2": [3.8, 3.4, 3.1], "optB88-vdW": [4.4, 4.0, 3.7], "HSE06-D3(BJ)": [3.1, 2.9, 2.7], "ωB97M-V": [3.3, 3.4, 3.1]}, "notes_on_the_results": {"doubts": ["A stretch of its way has no located saddle, and a higher one may lie there.", "One of its bonds parts where no saddle was located, so its saddle is that of another stage.", "The layer is crowded, in that its weakest molecule gains 0.5 eV less than a lone one in r²SCAN+rVV10. Any one molecule's loss can relieve that, so a fast loss may only thin the layer."]}}, "notes_on_the_results": {"doubts": ["At 200 °C, with the inhibitor at 100 Pa and what it gives off at 0.1 Pa, this layer's free energy is about 1.2 eV a cell above that of the clean face, by r²SCAN+rVV10 and a lone molecule's thermal terms. So it would fill only with more of the inhibitor, or less of that gas."]}}}, "precursor_on_a_full_layer": {"O-covered Mo": {"cell": "1.82 nm², with 208 atoms in the slab and its layer, 2×2 k-points and a cutoff of 540 eV", "not_searched": ["The clean face's reaction Hf(NMe₂)₄ → Hf(NMe₂)₃* + NMe₂* wasn't searched here.", "The clean face's reaction Hf(NMe₂)₄ → C₈H₂₃HfN₄* + H*, by C–H scission, with the H going to the face's O wasn't searched here."], "whole_molecule": {"held_by": "no bond or hydrogen bond, going by distances", "shortest_distances_Å": {"its Hf to an inhibitor's H": 3.08}, "height_of_its_Hf_above_the_undisturbed_layer's_highest_heavy_atom_Å": 2.6, "bader_charge_of_the_bound_molecule_e": 0.01, "binding_energy_eV": {"r²SCAN+rVV10": -0.81, "rev-vdW-DF2": -0.66, "optB88-vdW": -0.98, "spread": "0.32 eV (40%)"}, "vibrations": "estimated", "desorption": {"log10_prefactor_per_second_at_250_C": 19.1, "log10_rate_constant_per_second": {"r²SCAN+rVV10": [10.8, 12.4, "at once"], "rev-vdW-DF2": [12.5, "at once", "at once"], "optB88-vdW": [8.8, 10.8, 12.1], "spread": [3.7, null, null]}}}, "fastest_reaction_by_r²SCAN+rVV10_at_250_C": {"equation": "Hf(NMe₂)₄ → C₈H₂₃HfN₄* + H*, by C–H scission, on the face's metal atoms", "doubts": ["Some of these results are doubtful; see the notes after them."], "sort": "scission of one of its C–H bonds on the face's metal atoms", "lengths_at_its_top_Å": {"C–H, parting": 1.72}, "reaction_energy_eV": {"r²SCAN+rVV10": 0.21, "rev-vdW-DF2": 0.44, "optB88-vdW": 0.09, "spread": "0.35 eV (167%)"}, "vibrations": "estimated", "log10_prefactor_per_second_at_250_C": 10.0, "notes_on_the_results": {"doubts": ["By r²SCAN+rVV10 at 250 °C its H could return within a second, so its rate holds only if that H is carried off.", "Its product has a HfC₈H₂₃N₄ with no bond to the face or the layer. Whether that would stay wasn't calculated.", "The search moved inhibitors by up to 2.7 Å across the face, and the energies include that. No barrier to those moves was calculated, so the layer may block more than this shows."]}}}}, "precursor_on_a_layer_with_one_molecule_missing": {"O-covered Mo": {"cell": "1.82 nm², with 195 atoms in the slab and its layer, 2×2 k-points and a cutoff of 540 eV", "not_searched": ["The clean face's reaction Hf(NMe₂)₄ → Hf(NMe₂)₃* + NMe₂* wasn't searched here.", "The clean face's reaction Hf(NMe₂)₄ → C₈H₂₃HfN₄* + H*, by C–H scission, with the H going to the face's O wasn't searched here."], "whole_molecule": {"held_by": "no bond or hydrogen bond, going by distances", "shortest_distances_Å": {"its H to an inhibitor's H": 2.03}, "height_of_its_Hf_above_the_undisturbed_layer's_highest_heavy_atom_Å": 1.9, "bader_charge_of_the_bound_molecule_e": 0.01, "binding_energy_eV": {"r²SCAN+rVV10": -0.92, "rev-vdW-DF2": -0.72, "optB88-vdW": -1.12, "spread": "0.40 eV (43%)"}, "vibrations": "estimated", "desorption": {"log10_prefactor_per_second_at_250_C": 19.1, "log10_rate_constant_per_second": {"r²SCAN+rVV10": [9.4, 11.3, 12.5], "rev-vdW-DF2": [11.8, "at once", "at once"], "optB88-vdW": [9.4, 11.0]}}}, "fastest_reaction_by_r²SCAN+rVV10_at_250_C": {"equation": "Hf(NMe₂)₄ → C₈H₂₃HfN₄* + H*, by C–H scission, on the face's metal atoms", "doubts": ["Some of these results are doubtful; see the notes after them."], "sort": "scission of one of its C–H bonds on the face's metal atoms", "lengths_at_its_top_Å": {"C–H, parting": 1.64}, "reaction_energy_eV": {"r²SCAN+rVV10": -0.68, "rev-vdW-DF2": -0.46, "optB88-vdW": -0.86, "spread": "0.40 eV (59%)"}, "vibrations": "estimated", "log10_prefactor_per_second_at_250_C": 10.2, "notes_on_the_results": {"doubts": ["By r²SCAN+rVV10 at 250 °C its H could return within a second, so its rate holds only if that H is carried off."]}}}}, "comparison": {"about": "These are calculated steps on ideal slabs, and no forecast of whether or where a film grows, even where the methods agree. A rule that we built on such steps called 22 of 50 published cases of selective deposition rightly (44%), where always saying “no selectivity” gets 25. What follows comes from the same states as the rates above. The precursor's uptake is how often an empty site gains it for at least a second. Where the bound molecule stays that long, every collision is assumed to count, less any that a calculated saddle before that state turns back. Otherwise it's the collisions times the chance of its likeliest reaction that leaves its central atom there. It has a range where a product can fall back or carry that atom off, or where the whole molecule, if it ignored its neighbours, would fill most sites but leaves within a second, as the further step that uses that state up takes a second or no time. Where r²SCAN+rVV10 has a by-product leave within that second, its calculated exit is the further step, and gives no range. By our own criterion the inhibitor stays where a lone molecule takes the layer's form within 100 s at 100 Pa, and then can't return to the gas within a second. A form that loses an H to a metal, or an acidic one to a bare metallic nitride's N or a metal's adsorbed O (whose hop to the metal is assumed), stays instead unless it's over 0.2 eV uphill in free energy, with that H adsorbed or gone as H₂ at 0.1 Pa, and always where we lack the H's energy. The layer is then taken to be complete, unless heat removes one of its molecules, or takes one over the top of a scission on a metal (other than a β hydrogen's), within a second, which may only thin it, and the precursor then has no rate. Nor has it where a form that wouldn't last crosses such a top, or loses one of two fragments other than H, sooner than it returns to the gas. Otherwise, where no form stays the surface is taken to be clean, though a few molecules may still break there, and where only another form does, whose layer wasn't calculated, the precursor has no rate. A layer is full by our own cut-off on what a further molecule gains, and a missing molecule's site is as it was before the inhibitor came. Further bonds, cross-links and reactions of a molecule's leftover ligands are left out, and only a few sorts of loss were searched. A form that has given off a by-product is assumed not to return, though on a hydroxylated oxide it might, by taking a neighbouring OH's proton.", "the_inhibitor's_fate": {"O-covered Mo": {"note": "These leave out its decomposition, which has no calculated rate.", "r²SCAN+rVV10": ["stays unless it decomposes", "stays unless it decomposes", "stays unless it decomposes"], "rev-vdW-DF2": ["stays unless it decomposes", "stays unless it decomposes", "stays unless it decomposes"], "optB88-vdW": ["stays unless it decomposes", "stays unless it decomposes", "stays unless it decomposes"]}, "HfO₂": {"r²SCAN+rVV10": ["thins or decomposes", "thins or decomposes", "thins or decomposes"], "rev-vdW-DF2": ["thins or decomposes", "thins or decomposes", "thins or decomposes"], "optB88-vdW": ["thins or decomposes", "thins or decomposes", "thins or decomposes"], "HSE06-D3(BJ)": ["thins or decomposes", "thins or decomposes", "thins or decomposes"], "ωB97M-V": ["reacts too slowly to stay", "thins or decomposes", "thins or decomposes"]}}, "log10_of_the_precursor's_uptake_on_O-covered Mo_over_that_on_HfO₂": {"without the inhibitor": {"r²SCAN+rVV10": [0.0, 0.0, 0.0], "rev-vdW-DF2": [0.0, 0.0, 0.2], "optB88-vdW": [0.0, 0.0, 0.0], "spread": [0.0, 0.0, 0.2]}}, "at_250_C": {"the inhibitor": "By r²SCAN+rVV10, on O-covered Mo the inhibitor stays unless it decomposes, and on HfO₂ it thins or decomposes. On O-covered Mo the layer's form lasts only if the H that it loses is carried off. On O-covered Mo no rate is given for the layer's loss by heat or H₂O. On HfO₂ heat removes a better-held molecule of the layer in very roughly 10^-5 s (C₆H₆N* + H* → aniline, +1.1 eV). What that leaves can differ from the calculated gap. On HfO₂ H₂O removes a better-held molecule of the layer in very roughly 10^-4 s (C₆H₆N* + H₂O → aniline + OH*, -0.2 eV). What that leaves can differ from the calculated gap.", "without the inhibitor": "By r²SCAN+rVV10, on O-covered Mo the precursor binds by 3.4 eV and stays, and is assumed to be taken up at every collision, which is an upper limit, as any barrier on its way in is left out. On O-covered Mo its bound state already has a bond far longer than in the gas, and so is partly reacted. On HfO₂ the precursor is taken up by reacting (O–H* + Hf(NMe₂)₄ → O–Hf(NMe₂)₃* + HNMe₂), at about 10^4 s⁻¹. Its calculated uptake is within tenfold on the two by all 3 methods. It's over 1 s⁻¹ on both by all 3 methods."}}, "run_times": {"about": "Measured hours of all the calculations that this pair draws on, most of which other records share. A card is a GPU.", "programs": ["dft", "dft", "PET-MAD-S 1.6.0", "dft-python", "simple-dftd3 1.7"], "r²SCAN+rVV10": {"core_hours": 2358.76}, "rev-vdW-DF2": {"core_hours": 274.17}, "optB88-vdW": {"core_hours": 274.07}, "HSE06-D3(BJ)": {"core_hours": 34.07, "card_hours": 0.3}, "ωB97M-V": {"core_hours": 98.83, "card_hours": 0.68}, "searches, and other runs": {"core_hours": 880.85, "card_hours": 0.44}}}